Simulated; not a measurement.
{"formula": "C4H6N4O4", "space_group": "P-1", "property": "relaxed structure and formation energy", "method": {"name": "r²SCAN+rVV10", "program": "dft", "known_error": "On molecular and organic crystals with hydrogen in our tests, none with a Hubbard U, it put 14 formation energies 0.1 eV per atom below their measured enthalpies, and made volumes 5% too small, on average. Its competing phases and elements may have used any of our builds. Put on one zero, their energies agreed within 0.13 meV per atom in nine of ten, but about one magnetic run in fifty ended in another state."}, "notes": ["The hull is built from a list of measured and predicted phases of these elements, in the same method. Most of those were relaxed by a learned potential and then loosely by DFT, which in a few left the potential's cell as it was.", "The formation energy leaves out zero-point energy, which matters with so much hydrogen, and in our tests those of compounds rich in N–H bonds lay 0.06 to 0.19 eV per atom below their measured enthalpies.", "The cohesive energy is relative to free atoms, and not to free molecules.", "An organic compound can lie far above the hull and still keep, since its bonds change only over high barriers.", "The groups are judged by their atoms' distances, and leave out bonds to metals.", "A label such as C1 counts that element's sites, in the structure's order.", "The formation energy is relative to graphite, H₂ molecules, O₂ molecules and N₂ molecules.", "In a crystal of molecules, the gap in r²SCAN+rVV10 was typically 35 to 45% narrower than by G₀W₀ in our tests."], "structure": {"cell": {"a": 6.184, "b": 6.67, "c": 9.141, "alpha": 72.89, "beta": 72.64, "gamma": 71.87}, "sites": [["C", "2i", 0.2301, 0.1251, 0.0637], ["C", "2i", 0.2352, 0.013, 0.2136], ["C", "2i", 0.2514, 0.1227, 0.3193], ["C", "2i", 0.2545, 0.4497, 0.1133], ["H", "2i", 0.2182, 0.0531, 0.9756], ["H", "2i", 0.2272, 0.8462, 0.2504], ["H", "2i", 0.2468, 0.4161, 0.9005], ["H", "2i", 0.2504, 0.8747, 0.5097], ["H", "2i", 0.2578, 0.1195, 0.5422], ["H", "2i", 0.2708, 0.4159, 0.341], ["O", "2i", 0.2447, 0.568, 0.4829], ["O", "2i", 0.2615, 0.5919, 0.7097], ["O", "2i", 0.2581, 0.2838, 0.6769], ["O", "2i", 0.2581, 0.6401, 0.0709], ["N", "2i", 0.2397, 0.3344, 0.016], ["N", "2i", 0.2555, 0.4791, 0.6234], ["N", "2i", 0.2546, 0.0326, 0.4679], ["N", "2i", 0.2627, 0.3327, 0.2647]], "relaxed_in": "r²SCAN+rVV10", "before_relaxation": {"source": "a measured one from the Crystallography Open Database", "space_group": "P-1", "cell": {"a": 6.53, "b": 6.724, "c": 9.211, "alpha": 71.96, "beta": 72.84, "gamma": 73.75}, "sites": [["C", "2i", 0.2327, 0.13, 0.0642], ["C", "2i", 0.2389, 0.0185, 0.2118], ["C", "2i", 0.2537, 0.1266, 0.3167], ["C", "2i", 0.2551, 0.4538, 0.1096], ["H", "2i", 0.2231, 0.061, 0.994], ["H", "2i", 0.2336, 0.8743, 0.2442], ["H", "2i", 0.2352, 0.4051, 0.9186], ["H", "2i", 0.2507, 0.9026, 0.5019], ["H", "2i", 0.2644, 0.1087, 0.5236], ["H", "2i", 0.275, 0.4001, 0.3241], ["O", "2i", 0.246, 0.5642, 0.4782], ["O", "2i", 0.2496, 0.5964, 0.7015], ["O", "2i", 0.2593, 0.2869, 0.6738], ["O", "2i", 0.2601, 0.6417, 0.0671], ["N", "2i", 0.2401, 0.3403, 0.0143], ["N", "2i", 0.2525, 0.4804, 0.6179], ["N", "2i", 0.2566, 0.0355, 0.4643], ["N", "2i", 0.2631, 0.3356, 0.2606]]}}, "values": {"formation_energy_eV_per_atom": -0.395, "energy_above_hull_meV_per_atom": 304, "cohesive_energy_eV_per_atom": 4.59, "band_gap_eV": 3.33, "gap_is_direct": false, "least_direct_gap_eV": 3.37, "density_g_per_cm3": 1.73, "volume_Å3_per_atom": 9.26, "magnetic_order": "none", "covalent_groups_of_non_metals_per_formula_unit": {"C4H6N3O": 1, "NO3": 1}, "dimensions_of_bonding": 0, "is_polar": false, "nearest_neighbours_Å": {"H–N": 1.01, "C–H": 1.08, "C–O": 1.22, "O–N": 1.25, "C–N": 1.32}, "neighbours": {"C1": "1 H at 1.08 Å, 1 N at 1.35 Å and 1 C at 1.36 Å (N–C–C 122°)", "C2": "1 H at 1.08 Å and 2 C at 1.36 and 1.41 Å (C–C–C 118°)", "C3": "2 N at 1.32 and 1.36 Å and 1 C at 1.41 Å", "C4": "1 O at 1.22 Å and 2 N at 1.37 and 1.38 Å", "H1 and H2": "1 C at 1.08 Å", "H3, H5 and H6": "1 N at 1.02 to 1.03 Å, facing 1 O at 1.79 to 1.87 Å (N–H···O 171 to 179°)", "H4": "1 N at 1.01 Å, facing 1 O at 2.14 Å (N–H···O 153°)", "O1, O2 and O3": "1 N at 1.25 to 1.26 Å", "O4": "1 C at 1.22 Å", "N1 and N4": "1 H at 1.03 Å and 2 C at 1.35 to 1.38 Å (C–N–C 123 to 125°)", "N2": "3 O (1 at 1.25 and 2 at 1.26 Å)", "N3": "2 H at 1.01 and 1.02 Å (120° apart) and 1 C at 1.32 Å"}, "lowest_mixture_of_other_formulas": [{"formula": "NH4HCO3", "space_group": "Pccn", "share_of_atoms": 0.556, "formation_energy_eV_per_atom": -0.965, "structure_is_from": "the Materials Project"}, {"formula": "C3H3O3N3", "space_group": "C2/c", "share_of_atoms": 0.222, "formation_energy_eV_per_atom": -0.711, "structure_is_from": "the Materials Project"}, {"formula": "N2", "space_group": "P4_2/mnm", "share_of_atoms": 0.111, "formation_energy_eV_per_atom": -0.047, "structure_is_from": "the Materials Project"}, {"formula": "C", "share_of_atoms": 0.111}], "energy_above_that_mixture_meV_per_atom": 304}, "measured": ["Measured at an unlisted temperature: a = 6.530 Å, b = 6.724 Å, c = 9.211 Å, α = 71.96°, β = 72.84° and γ = 73.75° (Cherouana et al., Acta Crystallographica E, 2003; COD 2202604). The relaxed volume is 7.2% smaller. In the measured cell, the relaxed fractional coordinates put every atom but H within 0.12 Å of its measured place, and every H within 0.21 Å. A measured place of H is often rough, above all where it was found with X-rays, which hardly see H and put it too near the atom that it is bonded to.", "Measured: volume 9.98 Å³/atom (293 K, diffraction).", "Measured: volume 8.92 Å³/atom (120 K, diffraction)."], "notes_on_the_results": {"notes": ["DFT reaches this structure both by itself and after a learned potential has taken the relaxation's first steps. No distortion of lower symmetry was looked for, except any that an order of spins or orbitals brings, so the crystal may be unstable against one.", "Its volume ends 7% smaller than in the measured structure from which it began. The calculation leaves out thermal and zero-point expansion.", "The strongest bonds, judged by their lengths, form separate C₄H₆ON₃ and NO₃ groups, and the shortest contact between those is H–O at 1.79 Å. Between atoms other than H it is O–N at 2.81 Å.", "Another structure of this formula, in space group R-3, made of separate C₂HO₄ and C₂H₅N₄ groups, lies 167 meV per atom below the crystal. That structure has a formation energy of −0.562 eV per atom and 8.8 Å³ per atom, and is listed with 108 atoms in its primitive cell. On its own mesh of k-points, that structure's gap is 3.3 eV in r²SCAN+rVV10.", "No moments survive from a start with parallel spins.", "The band gap is indirect, from the zone-boundary point k = (0.5, 0.5, 0) to a point near k = (0.34, 0.27, −0.21). At their nearest, the two edges' k-points lie 0.25 Å⁻¹ apart. The least direct gap lies at the zone-boundary point k = (0.5, 0.5, 0). Here k is in the reciprocal axes of the conventional cell."]}, "run_times": {"relaxation_and_ground_state": ["The learned potential PET-MAD, first guess at the structure, which DFT may not use (36 atoms): 17 s on 4 vCPUs (AMD EPYC).", "r²SCAN+rVV10 single point, 2 runs (36 atoms, 32 k-points, spin-polarised): 16 to 23 s each on 16 vCPUs (Intel Xeon).", "r²SCAN+rVV10 relaxation, 5 runs (36 atoms): from 10 s (18 k-points, 5 steps) to 28 s (120 k-points, 2 steps) on 16 vCPUs (Intel Xeon), summing to 92 s.", "r²SCAN+rVV10 single point with band energies, 3 runs (36 atoms, 32 k-points): from 10 s (bands at 45 k-points) to 18 s (bands at 52 k-points) on 16 vCPUs (Intel Xeon), summing to 43 s.", "Together these used 48 vCPU-minutes."]}}